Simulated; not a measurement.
{"formula": "Sr2Pt4P3", "space_group": "I-4m2", "property": "Bader charges", "method": {"name": "r²SCAN, with Bader's analysis of the density", "program": "our DFT code", "known_error": "In our tests on over 100 crystals, our DFT code's and VASP's mean charges of an element differed by 0.01 e in the median, and by about 0.3 e at most, in perchlorates, where our DFT code's match a calculation with all the electrons."}, "notes": ["Sites are numbered by element in the order of the structure's list, and are given only where an element's atoms differ by 0.05 e or more.", "A Bader charge is not an oxidation state: in a salt it's usually smaller, and in an alloy it also counts how the atoms share the space.", "Our own script averages the atoms' charges, and gives any maximum of the density on a bond between two like atoms of a non-metal or metalloid to those atoms.", "Electrons between the atoms, as in an electride, count as an atom's unless the density has a maximum there.", "The values leave out spin–orbit coupling."], "values": {"mean_charges_e": {"Sr": 1.43, "Pt": -0.53, "P": -0.25}, "charges_of_unlike_sites_e": {"Pt1": -0.67, "Pt2": -0.39}, "mean_basin_volumes_Å3": {"Sr": 16.4, "Pt": 22.2, "P": 16.0}}, "structure": {"cell": {"a": 4.202, "c": 19.22}, "sites": [["Sr", "4e", 0, 0, 0.129], ["Pt", "4e", 0, 0, 0.3056], ["Pt", "4f", 0, 0.5, 0.4998], ["P", "2c", 0, 0.5, 0.25], ["P", "4e", 0, 0, 0.4275]], "relaxed_in": "r²SCAN", "starting_structure": "a calculated one, made by putting other elements into a structure from the Materials Project or the Crystallography Open Database and relaxing it with the learned potential PET-OMat"}, "ground_state": {"method": "r²SCAN", "program": "our DFT code", "energy_above_hull_meV_per_atom": 12, "magnetic_order": "none"}, "run_times": {"this_property": ["Our DFT code, r²SCAN single point with Bader charges (9 atoms, 576 k-points): 31 s on 4 vCPUs (AMD EPYC)."]}}